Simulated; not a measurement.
{"formula": "RbTiO(PO4)", "space_group": "Pna2_1", "property": "relaxed structure and ground state", "method": {"name": "vdW-DF-cx", "program": "VASP 6.6.1", "in_general": "The crystal is relaxed with density functional theory in VASP, a plane-wave PAW code, using vdW-DF-cx, a nonlocal van der Waals functional, with spin. DFT starts from a learned potential's guess (PET-MAD or PET-OMat) where that lies near the starting structure, and from the starting structure too where the guess goes far. A few collinear magnetic orders are tried wherever a moment survives, and the relaxation keeps the starting symmetry unless such an order lowers it. All this is at 0 K, for perfectly ordered crystals, without zero-point energy, spin–orbit coupling or a Hubbard U. VASP gives the energies, forces and stresses, and our own optimiser moves the atoms and the cell, with the stress corrected for the finite cutoff."}, "values": {"volume_Å3_per_atom": 13.95, "density_g_per_cm3": 3.63, "formation_energy_eV_per_atom": -2.713, "band_gap_eV": 3.16, "least_direct_gap_eV": 3.16, "magnetic_order": "none"}, "structure": {"cell": {"a": 12.975, "b": 6.522, "c": 10.551}, "sites": [["Rb", "4a", 0.107, 0.191, 0], ["Rb", "4a", 0.1168, 0.7819, 0.2487], ["Ti", "4a", 0.1281, 0.4988, 0.5676], ["Ti", "4a", 0.2466, 0.7618, 0.8172], ["P", "4a", 0.0006, 0.3337, 0.3128], ["P", "4a", 0.1799, 0.0029, 0.5605], ["O", "4a", 0.0129, 0.4808, 0.4254], ["O", "4a", 0.0128, 0.5395, 0.6888], ["O", "4a", 0.0951, 0.8071, 0.8339], ["O", "4a", 0.0985, 0.2002, 0.2929], ["O", "4a", 0.1121, 0.1924, 0.5895], ["O", "4a", 0.1134, 0.8126, 0.5298], ["O", "4a", 0.2202, 0.4594, 0.431], ["O", "4a", 0.2223, 0.551, 0.6845], ["O", "4a", 0.2481, 0.46, 0.175], ["O", "4a", 0.2476, 0.5433, 0.9451]], "relaxed_in": "vdW-DF-cx", "starting_structure": "a measured one from the Crystallography Open Database", "before_relaxation": {"space_group": "Pna2_1", "cell": {"a": 12.963, "b": 6.503, "c": 10.561}, "sites": [["Rb", "4a", 0.1055, 0.1921, 0], ["Rb", "4a", 0.115, 0.7835, 0.2488], ["Ti", "4a", 0.1271, 0.4997, 0.5745], ["Ti", "4a", 0.2483, 0.768, 0.8231], ["P", "4a", 0.0003, 0.3331, 0.3169], ["P", "4a", 0.1799, 0.0019, 0.5623], ["O", "4a", 0.0145, 0.4791, 0.4286], ["O", "4a", 0.0136, 0.5389, 0.6943], ["O", "4a", 0.0945, 0.8062, 0.8376], ["O", "4a", 0.0981, 0.2018, 0.2952], ["O", "4a", 0.1129, 0.1904, 0.5901], ["O", "4a", 0.1138, 0.8115, 0.5322], ["O", "4a", 0.222, 0.4607, 0.4315], ["O", "4a", 0.2226, 0.5451, 0.6845], ["O", "4a", 0.2479, 0.4579, 0.1743], ["O", "4a", 0.249, 0.5437, 0.9474]]}}, "measured": ["Measured at 293 K: a = 12.963 Å, b = 6.503 Å and c = 10.561 Å (Norberg et al., Acta Crystallographica B, 2003; COD 2103975). The relaxed volume is 0.3% larger. In the measured cell, the relaxed fractional coordinates put every atom within 0.06 Å of its measured place."], "notes_on_the_results": {"notes": ["Relaxed RbTiO(PO₄): space group Pna2_1, 64 atoms in the primitive cell, 13.95 Å³ per atom, 3.63 g/cm³", "Neighbours: Rb1 and Rb2 have 9 O at 2.76 to 3.42 Å [more O from 3.73 Å]. Ti1 and Ti2 have 6 O at 1.77 to 2.12 Å [TiO₆ octahedron, uneven bonds, angles 82 to 100°]. P1 and P2 have 4 O at 1.54 to 1.56 Å. O1, O2, O4, O6, O9 and O10 have 1 P at 1.54 to 1.56 Å, 1 Ti at 1.96 to 2.12 Å (P–O–Ti 131 to 134°) and 2 Rb at 2.76 to 3.21 Å. O3 and O5 have 1 P at 1.55 to 1.56 Å, 1 Ti at 2.00 to 2.02 Å (P–O–Ti 133 to 135°) and 1 Rb at 3.06 to 3.42 Å. O7 has 2 Ti at 1.81 and 1.89 Å (139° apart) and 2 Rb at 2.80 and 3.15 Å. O8 has 2 Ti at 1.77 and 1.99 Å (137° apart) and 2 Rb at 2.81 and 3.09 Å. The shortest Rb–P distance is 3.36 Å, Ti–Ti 3.47 Å, Rb–Ti 3.67 Å and Rb–Rb 3.74 Å.", "Formation energy: −2.713 eV per atom, from bcc Rb (space group Im-3m), ω-Ti (space group P6/mmm; vdW-DF-cx puts this form 14 meV per atom lower than hcp Ti), black P (space group Cmce; measured enthalpies start from red P or else from white P, which lies higher) and O₂ molecules.", "Magnetism: no moments survive from a start with parallel spins.", "Band gap (vdW-DF-cx): 3.16 eV, direct, at the zone-boundary point k = (0, 0.5, 0.5). Here k is in the reciprocal axes of the conventional cell."]}, "run_times": {"this_calculation": ["The learned potential PET-MAD, first guess at the structure, which DFT may not use (64 atoms): 24 s on 4 vCPUs (Intel Xeon).", "VASP, vdW-DF-cx single point, 2 runs (64 atoms): 15 min (45 k-points) and 63 min (8 k-points, spin-polarised, light settings) on 32 vCPUs (AMD EPYC).", "The learned potential PET-OMat, finite-difference Hessian to precondition DFT's relaxation (64 atoms): 24 s on 4 vCPUs (Intel Xeon).", "VASP, vdW-DF-cx relaxation (64 atoms, 8 k-points, 3 steps): 26 min on 32 vCPUs (AMD EPYC).", "VASP, vdW-DF-cx single point with band energies (64 atoms, 12 k-points, bands at 84 k-points): 2.2 h on 32 vCPUs (AMD EPYC).", "Together these used 127 vCPU-hours."]}}